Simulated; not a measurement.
{"formula": "CaVSbO6", "space_group": "P-31c", "property": "Seebeck coefficient against doping and temperature", "of": {"carriers": "electrons"}, "method": {"name": "Boltzmann equation at a constant relaxation time, on HSE06's bands with spin–orbit coupling, as our own script fitted them to its levels and r²SCAN's", "program": "The DFT code and BoltzTraP2 26.3.1", "known_error": "In our only tests with gaps over 1 eV in r²SCAN, on three oxides and TiCoSb, whose gaps reach 2.2 eV, it fell short of all 14 measured coefficients, typically by a third. Our checks add no k-points between the lines that a note describes, so a value can occasionally be off by several times what they show, above all where many bands cross near an edge, as in a supercell."}, "notes": ["Each mass is that of one parabolic band with as many electrons and the same conductivity or Seebeck coefficient.", "While one sign of carrier conducts, the coefficient depends on how the relaxation time changes with energy, and not on its length. The second set of values has scattering in proportion to the density of states, which in doped crystals missed measurements by more, nearly always falling short, and sometimes had the wrong sign.", "The highest power factor is sought among the dopings of 10¹⁷ to 10²¹ per cm³ that give the coefficient the carriers' own sign, and leave the Fermi level within 0.5 eV of the gap.", "Doping only moves the Fermi level in the static crystal's bands, which is crude at 10²¹ per cm³. Phonon drag and polarons are left out, and whether the crystal can be so doped or so heated isn't calculated.", "The remaining notes are on the crystal's structure and ground state.", "In our tests on thirteen oxides of pentavalent V, the gap in r²SCAN was from 13% narrower than the measured one to 30% wider, and more often wider."], "caution": "Some of these results are doubtful; see the notes after them.", "structure": {"cell": {"a": 5.121, "c": 9.995}, "sites": [["Ca", "2b", 0, 0, 0], ["V", "2c", "1/3", "2/3", 0.25], ["Sb", "2d", "2/3", "1/3", 0.25], ["O", "12i", 0.0143, 0.3825, 0.1435]], "relaxed_in": "r²SCAN", "starting_structure": "a calculated one from the Alexandria database"}, "values": {"net_doping_per_cm3": [1e+18, 1e+19, 1e+20, 1e+21], "seebeck_coefficient_microvolt_per_K": {"300 K": [-591, -394, -204, -46], "600 K": [-669, -471, -274, -94], "900 K": [-717, -519, -322, -136]}, "seebeck_coefficient_with_scattering_by_density_of_states_microvolt_per_K": {"300 K": [-533, -337, -158, -26], "600 K": [-625, -427, -233, -53], "900 K": [-672, -473, -276, -85]}, "seebeck_coefficient_by_axis_microvolt_per_K": {"a": {"300 K": [-593, -395, -206, -47], "600 K": [-670, -472, -275, -94], "900 K": [-717, -519, -322, -136]}, "c": {"300 K": [-527, null, null, null], "600 K": [null, null, null, null], "900 K": [-693, -495, -302, null]}}, "conductivity_over_relaxation_time_1e18_per_ohm_m_s": {"300 K": [0.021, 0.21, 2.1, 16], "600 K": [0.018, 0.18, 1.8, 14], "900 K": [0.014, 0.14, 1.4, 11]}, "conductivity_over_relaxation_time_by_axis_1e18_per_ohm_m_s": {"a": {"300 K": [0.031, 0.31, 3.1, 24], "600 K": [0.027, 0.27, 2.6, 21], "900 K": [0.021, 0.21, 2.0, 16]}, "c": {"300 K": [0.0015, null, null, null], "600 K": [null, null, null, null], "900 K": [0.00048, 0.0048, 0.045, null]}}, "fermi_level_above_the_conduction_band_bottom_eV": {"300 K": [-0.11, -0.05, 0.02, 0.16], "600 K": [-0.28, -0.16, -0.04, 0.14], "900 K": [-0.48, -0.3, -0.12, 0.09]}, "conductivity_mass_in_electron_masses": {"300 K": [1.3, 1.3, 1.4, 1.7], "600 K": [1.6, 1.6, 1.6, 2.0], "900 K": [2.0, 2.0, 2.1, 2.6]}, "seebeck_mass_in_electron_masses": {"300 K": [2.1, 2.1, 2.2, 1.6], "600 K": [1.9, 1.9, 1.9, 1.7], "900 K": [1.9, 1.9, 1.9, 1.8]}, "highest_power_factor_over_relaxation_time_1e10_W_per_m_K2_s": {"300 K": 9.4, "600 K": 17, "900 K": 22}, "doping_at_that_power_factor_per_cm3": {"300 K": 2e+20, "600 K": 3e+20, "900 K": 6e+20}, "seebeck_coefficient_at_that_power_factor_microvolt_per_K": {"300 K": -155, "600 K": -176, "900 K": -179}, "gap_of_these_bands_eV": 3.17}, "ground_state": {"method": "r²SCAN", "program": "dft", "energy_above_hull_meV_per_atom": 87, "magnetic_order": "none"}, "notes_on_the_results": {"notes": ["The bands are r²SCAN's, corrected by a fit to HSE06's own levels at 38 k-points. Near the edges the fit misses a point that is left out of it by about 3 meV, on average.", "The bands have a gap of 3.17 eV, against a gap of 2.06 eV in r²SCAN with spin–orbit coupling.", "Within 0.3 eV of their bottom, the conduction bands have minima at Γ (one valley) and at A (one valley, 0.03 eV higher). Valleys with a barrier of under 15 meV between them count as one. Where two bands cross, the interpolation can make the crossing look like a valley.", "The sums count the calculated bands' states within 1.2 eV of the band edges, with BoltzTraP2's limit on the Fermi function's argument (fd._FD_XMAX) set to 60. For the second set, our script finds the mean squared velocity at each energy in bins of 0.005 meV, on up to eight randomly shifted k-meshes.", "BoltzTraP2 interpolated the bands from 321 k-points that symmetry leaves distinct, and misses further points near the edges by about 3 meV. The crystal's lattice planes lie up to 10.0 Å apart, so each k-point near a band edge was put on a line of 16 across the zone, at right angles to those planes. As a check, the sums were repeated with lines of half as many, and with a Fourier series that is smoother from one line to the next, each time with other random shifts. That changes the given tables of Seebeck coefficients and conductivities by 5% or less, with a coefficient's size taken as at least 86 μV/K and at most 500. Any that it changes by over 5%, or doesn't give, is null, as is an axis's coefficient wherever its conductivity is. So is any mass or power factor that rests on one, or itself changes by over 10%, or whose best doping isn't settled. The values along an axis are null wherever it conducts under 2% as well as the best, since the fit's errors of a few meV can exceed the bands' own dispersion along it.", "The values without an axis are for grains of all orientations side by side. It can conduct under 5% as well along c as it does at best, so the coefficient there is of little use."]}, "run_times": {"this_property": ["r²SCAN+SOC single point with band energies, 3 runs (18 atoms, 48 k-points): from 24 s (bands at 35 k-points) to 54 s (bands at 91 k-points) on 16 vCPUs (Intel Xeon), summing to 1.9 min.", "Gaussian-process model of a hybrid's correction to the bands, 3 runs: 1 s each on 4 vCPUs (AMD EPYC), summing to 3 s.", "HSE06+SOC single point with band energies, 4 runs (18 atoms, 32 k-points, light settings): from 85 s (bands at 6 k-points) to 2.1 min (bands at 9 k-points) on 32 vCPUs (Intel Xeon), summing to 7.2 min.", "r²SCAN+SOC single point with band energies, 3 runs (18 atoms, 48 k-points): from 66 s to 68 s (both of those: bands at 80 k-points) on 16 vCPUs (Intel Xeon), summing to 3.4 min.", "BoltzTraP2, band interpolation and Boltzmann transport, 3 runs (18 atoms, 22 bands): from 25 s to 28 s (both of those: 321 irreducible k-points) on 4 vCPUs (AMD EPYC), summing to 79 s.", "BoltzTraP2, band interpolation and search for valleys (18 atoms, 22 bands, 86 irreducible k-points): 3 s on 4 vCPUs (AMD EPYC).", "Together these used 5.3 vCPU-hours."]}}